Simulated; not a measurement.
{"formula": "ScVO4", "space_group": "Cmcm", "property": "point defect", "of": {"defect": "interstitial H"}, "method": {"name": "r²SCAN supercell at one k-point, searched from several starting structures in PBEsol, corrected for its size, and set against HSE06's band edges", "program": "VASP 6.6.1, with our DFT code for the band edges and the permittivity, and pydefect 0.10.1 for the correction", "known_error": "Hydrogen's levels were 0.07 eV from measured ones on average in eight semiconductors, though in wide gaps it came out deep where a shallow state is also seen; formation energies were 0.5 eV off for Schottky and Frenkel pairs, nearly all in halides, and a like calculation of neutral oxygen vacancies was 0.8 eV off."}, "notes": ["Charges from +1 to −1 were calculated, in a supercell of 72 atoms whose images lie 9.5 Å apart. There, at one mean-value k-point, away from Γ, VASP relaxed twelve defect structures with PBEsol, and then, with r²SCAN, the best at each charge that the defect held. A relaxation stops, often at its first step in the second functional, once it is predicted to gain under 4 meV more in the first or 8 meV in the second, and that gain is counted. One that runs out of steps may have up to 50 meV left. The size correction (after Kumagai and Oba) uses a static permittivity of 12.6 to 14.8 by axis.", "Only its likeliest places were calculated, so a lower one may have been missed. Only the nearest neighbours are listed, so longer bonds may be left out. In such a compound of V, HSE06's gap may be too wide as well as too narrow, and the levels' depths err with it. The edges' error also passes into the formation energies of charged states, and of those with a shallow or localised carrier.", "The remaining notes are on the crystal's structure and ground state.", "In our tests on thirteen oxides of pentavalent V, the gap in r²SCAN was from 13% narrower than the measured one to 30% wider, and more often wider."], "values": {"host_band_gap_eV": 4.63, "stable_charges": [1, 0], "transition_levels": [{"charges": "+1/0", "above_valence_band_eV": 3.45, "below_conduction_band_eV": 1.17}], "formation_energy_with_fermi_level_at_valence_band_top_eV": {"+1": -2.44, "0": 1.01, "-1": 6.37}, "formation_energy_with_fermi_level_in_mid_gap_eV": -0.13, "growth_for_these_energies": {"favours_the_defect": "most", "chemical_potentials_from_elements_at_0_K_eV": {"H": -0.71}, "in_equilibrium_with": ["H₂ gas at 1000 K and 1 bar"]}, "unpaired_electrons": {"+1": 0, "0": 1}, "capture_of_a_carrier": {"charge_before": 0, "captures": "hole", "zero_phonon_line_eV": 3.45, "relaxation_energy_eV": 1.15, "mean_phonon_energy_meV": 95, "huang_rhys_factor": 12.1, "classical_barrier_to_nonradiative_capture_eV": 1.15, "emission_peak_if_radiative_eV": 2.3, "emission_width_at_300_K_eV": 0.8}}, "structure": {"cell": {"a": 5.682, "b": 8.43, "c": 6.518}, "sites": [["Sc", "4a", 0, 0, 0], ["V", "4c", 0, 0.3599, 0.25], ["O", "8f", 0, 0.2449, 0.0433], ["O", "8g", 0.24, 0.9752, 0.25]], "relaxed_in": "r²SCAN", "starting_structure": "a calculated one from the Open Quantum Materials Database"}, "ground_state": {"method": "r²SCAN", "program": "our DFT code", "energy_above_hull_meV_per_atom": 13, "magnetic_order": "none"}, "notes_on_the_results": {"notes": ["Aligned by the mean electrostatic potential, HSE06's valence-band top lies 0.66 eV below r²SCAN's, and its conduction-band bottom 0.56 eV above r²SCAN's, whose gap is 3.41 eV with the supercell's settings. Unless it is said below, a deep level stays put while those edges move, so its depth changes by that edge's shift.", "At a charge of +1, it has 2 O at 1.13 to 1.30 Å. At a charge of 0, with one unpaired electron and 86% of the atoms' spin on one V, it has 1 O at 1.00 Å.", "At a charge of −1 it or the atoms near it can rearrange, but the best such structure that was found misses being stable by 0.73 eV where it comes nearest: it has 2 V at 1.98 Å, 1 Sc at 2.06 Å and 4 O at 2.20 to 2.33 Å.", "At a charge of 0 the defect can capture a hole from the valence-band top, which frees 3.45 eV. The atoms then move, by 1.6 amu^½ Å in mass-weighted distance, and give 1.15 eV to phonons, so the emission peaks at 2.30 eV. Of that relaxation, 0.32 eV is the correction for the cell's size, mostly for the ions' polarisation beyond it. The motion and its forces are only those within the cell. By the forces that set off that motion, the phonons' mean energy is 95 meV, and so the Huang–Rhys factor is 12. That makes the band 0.78 eV wide at half its height in the cold, and 0.80 eV at 300 K. The two states' parabolas cross 1.2 eV up, which is the classical barrier to capture without light. Any error in HSE06's gap passes into these energies. Stiff modes rule the phonons' mean energy, so the Huang–Rhys factor is a lower bound. The hole is taken from its band's edge, though by this method it first traps itself in this crystal, by 0.45 eV, which would lower the zero-phonon line by as much. In our tests in GaN, this method's emission peaks were 0.15 to 0.9 eV too low.", "H₂ is taken as no richer than at 1000 K and 1 bar, and all else is at 0 K. Steam and hydrogen's other gaseous compounds are counted only as solids at 0 K, so in a crystal that hydrogen reduces easily the true formation energy is higher. With the Fermi level less than 2.44 eV above the valence-band top its energy is below zero, so it would form until it had pushed the Fermi level back.", "The remaining notes are on the crystal's structure and ground state.", "The crystal lies 13 meV per atom above another structure of this formula, a measured one (COD 4501809) in space group I4_1/amd."]}, "run_times": {"this_property": ["Our DFT code, r²SCAN single point (12 atoms, 60 k-points): 7 s on 4 vCPUs (AMD EPYC).", "Our DFT code, HSE06 single point with band energies (12 atoms, 45 k-points, bands at 5 k-points): 53 s on 16 vCPUs (AMD EPYC).", "Our DFT code, r²SCAN single point with band energies (12 atoms, 180 k-points, bands at 4 k-points): 8 s on 4 vCPUs (AMD EPYC).", "Our DFT code, r²SCAN DFPT Γ-point phonons, permittivity and Born charges with their ground state (12 atoms, 60 k-points, further k-points of its own for the field's response): 19 s on 16 vCPUs (AMD EPYC).", "pydefect, finite-size charge corrections, 14 runs: 2 to 4 s each on 4 vCPUs, summing to 39 s.", "Its runs, timed or not, include those on the perfect crystal, and any on an element, but not those behind its hull of competing phases."]}}